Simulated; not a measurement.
{"formula": "LaIrAuAl5", "space_group": "Imm2", "property": "optical response and colour of a metal", "method": {"name": "r²SCAN", "program": "dft", "known_error": "In our tests on 21 metals, its reflectance near 633 nm missed the measured one by 4 percentage points in the median, but by 19 to 28 in copper, TiN and AuAl₂, and in an earlier test by 38 in VN."}, "notes": ["The spectrum is that of independent particles, without local fields or spin–orbit coupling. The free electrons' damping isn't calculated, but taken as 0.1 eV. The transitions between bands are smeared by 0.1 eV, and their lifetimes, which would smooth peaks and dips, are left out.", "A reflectance is a flat surface's at normal incidence, and the colour is that of its mirror reflection in daylight. They and ε are means over polarisations. The film is free-standing and has that mean ε, and the sunlight is AM1.5G. The sphere is far smaller than the wavelength, and a value for a range is a mean over photon energy.", "r²SCAN misplaces the f levels of La, so the transitions from or to them are unreliable.", "The lowest plasmon is taken as the first energy at which ε₁ rises through zero with an ε₂ under 2, or under 5 if that zero is sharp. The strongest peak of energy loss can lie far higher. Over 8 eV ε₁ often grazes zero, so the plasmon can be many eV wide, and another zero could have counted. Its energy hasn't been tested against measurement."], "structure": {"cell": {"a": 4.137, "b": 7.321, "c": 9.987}, "sites": [["La", "2a", 0, 0, 0], ["Ir", "2b", 0, 0.5, 0.2397], ["Au", "2b", 0, 0.5, 0.7565], ["Al", "2b", 0, 0.5, 0.0026], ["Al", "4d", 0, 0.1806, 0.6579], ["Al", "4d", 0, 0.1964, 0.3524]], "relaxed_in": "r²SCAN", "starting_structure": "a calculated one from the Open Quantum Materials Database"}, "values": {"unscreened_plasma_energy_of_free_electrons_eV": 4.66, "least_unscreened_plasma_energy_over_polarisations_eV": 4.18, "polarisation_of_plasmon_and_onset": "along c", "lowest_plasmon_eV": 14.55, "interband_onset_eV": null, "reflectance_percent": {"450 nm": 56, "550 nm": 57, "633 nm": 56, "650 nm": 56}, "permittivity_at_633_nm": {"ε1": 0.71, "ε2": 23}, "interband_ε2": {"0.5 eV": 41, "0.75 eV": 32, "1 eV": 34, "1.25 eV": 26, "1.5 eV": 23, "2 eV": 23, "3 eV": 13, "5 eV": 8.4}, "colour_CIELAB": {"L*": 80, "a*": 0, "b*": 0, "C*": 1}, "sunlight_absorbed_by_an_opaque_piece_percent": 41, "daylight_through_a_10_nm_film_percent": 20, "width_of_hyperbolic_range_eV": 0.0, "absorption_of_a_small_sphere_in_water_um2_per_um3": {"400 to 700 nm": 15, "700 to 1350 nm": 5.3}, "mean_interband_ε2_from_800_to_2500_nm": 31}, "ground_state": {"method": "r²SCAN", "program": "dft", "energy_above_hull_meV_per_atom": 53, "magnetic_order": "none"}, "notes_on_the_results": {"notes": ["The free electrons' plasma energy is 4.66 eV (4.9 along a, 4.2 along b and 4.9 along c). The plasmon is given for light polarised along c, where the crystal conducts best. That polarisation's ε₁ first rises through zero at 1.48 eV, but with an ε₂ of 20 that is too damped to count as a plasmon. The lowest zero that is sharp, or has little loss, is the plasmon at 14.55 eV.", "For light polarised along c, the ε₂ of the transitions between bands is already over 1 at 0.3 eV, the lowest energy that is looked at, so no onset is given. A clear window, in which it stays under 1 just above the plasmon, is looked for only where the plasmon lies under 5 eV.", "At 633 nm, by axis, ε is −0.54 + 21i along a, 1.6 + 27i along b and 1.1 + 23i along c. Depending on the polarisation, it reflects 55% along a, 57% along b and 55% along c, a contrast of 2 points.", "The absorption of a small sphere of it in water has no strong, clear peak between 0.5 and 5 eV, but rises to 63 μm² per μm³ by 5 eV. The sphere's plasmon needs ε₁ near −3.5 and a small ε₂.", "From 0.92 eV to 1.66 eV, ε₁ is negative for one polarisation and positive for another, and that is the widest of several such stretches. But to count as hyperbolic it has to be larger in size than ε₂ in both, and no such range is 0.05 eV wide. Within that stretch it comes nearest at 1.20 eV, where ε is −14 + 32i along a, 9.6 + 29i along b and −7.9 + 24i along c."]}, "run_times": {"this_property": ["r²SCAN single point with independent-particle optics (8 atoms, 432 k-points, 216-point k-mesh for the optics, 94 bands, k·p interpolation between the k-points): 48 s on 4 vCPUs (AMD EPYC)."]}}